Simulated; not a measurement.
{"formula": "Sr3AlHO4", "space_group": "I4/mcm", "property": "Seebeck coefficient against doping and temperature", "of": {"carriers": "electrons"}, "method": {"name": "Boltzmann equation at a constant relaxation time, on HSE06's bands with spin–orbit coupling", "program": "The DFT code and BoltzTraP2 26.3.1", "known_error": "In our only tests with gaps over 1 eV in r²SCAN, on three oxides and TiCoSb, whose gaps reach 2.2 eV, it fell short of all 14 measured coefficients, typically by a third. Our tests had bands that were fitted to HSE06's levels at fewer k-points."}, "notes": ["Each mass is that of one parabolic band with as many electrons and the same conductivity or Seebeck coefficient.", "The values without an axis are for grains of all orientations side by side.", "While one sign of carrier conducts, the coefficient depends on how the relaxation time changes with energy, and not on its length. The second set of values has scattering in proportion to the density of states, which in doped crystals missed measurements by more, nearly always falling short, and sometimes had the wrong sign.", "Doping only moves the Fermi level in the static crystal's bands, which is crude at 10²¹ per cm³. Phonon drag and polarons are left out, and whether the crystal can be so doped or so heated isn't calculated.", "The remaining notes are on the crystal's structure and ground state.", "The gap in r²SCAN is typically 20 to 30% too narrow, by our tests."], "caution": "Some of these results are doubtful; see the notes after them.", "values": {"net_doping_per_cm3": [1e+18, 1e+19, 1e+20, 1e+21], "seebeck_coefficient_microvolt_per_K": {"300 K": [-675, -478, -288, -126], "600 K": [-765, -567, -369, -176], "900 K": [-798, -599, -401, -203]}, "seebeck_coefficient_with_scattering_by_density_of_states_microvolt_per_K": {"300 K": [-562, -366, -187, -99], "600 K": [-708, -510, -317, -152], "900 K": [-766, -568, -371, -184]}, "seebeck_coefficient_by_axis_microvolt_per_K": {"a": {"300 K": [-616, -418, -232, -106], "600 K": [-750, -552, -358, -186], "900 K": [-816, -618, -421, -234]}, "c": {"300 K": [-699, -501, -308, -131], "600 K": [-769, -570, -372, -174], "900 K": [-793, -594, -396, -195]}}, "conductivity_over_relaxation_time_1e18_per_ohm_m_s": {"300 K": [0.027, 0.27, 2.6, 23], "600 K": [0.023, 0.23, 2.3, 21], "900 K": [0.02, 0.2, 2.0, 19]}, "conductivity_over_relaxation_time_by_axis_1e18_per_ohm_m_s": {"a": {"300 K": [0.012, 0.12, 1.0, 5.9], "600 K": [0.007, 0.07, 0.69, 5.9], "900 K": [0.0064, 0.064, 0.63, 6.1]}, "c": {"300 K": [0.058, 0.58, 5.9, 57], "600 K": [0.054, 0.54, 5.4, 52], "900 K": [0.048, 0.48, 4.8, 46]}}, "fermi_level_above_the_conduction_band_bottom_eV": {"300 K": [-0.12, -0.06, 0.0, 0.08], "600 K": [-0.32, -0.2, -0.08, 0.06], "900 K": [-0.54, -0.36, -0.18, 0.02]}, "conductivity_mass_in_electron_masses": {"300 K": [1.0, 1.0, 1.1, 1.2], "600 K": [1.2, 1.2, 1.2, 1.3], "900 K": [1.4, 1.4, 1.4, 1.5]}, "seebeck_mass_in_electron_masses": {"300 K": [4.1, 4.1, 4.3, 4.8], "600 K": [4.1, 4.1, 4.1, 3.9], "900 K": [3.5, 3.5, 3.5, 3.3]}, "highest_power_factor_over_relaxation_time_1e10_W_per_m_K2_s": {"300 K": 38, "600 K": 66, "900 K": 80}, "doping_at_that_power_factor_per_cm3": {"300 K": 8e+20, "600 K": 1e+21, "900 K": 1e+21}, "seebeck_coefficient_at_that_power_factor_microvolt_per_K": {"300 K": -145, "600 K": -176, "900 K": -203}, "gap_of_these_bands_eV": 6.05}, "structure": {"cell": {"a": 6.735, "c": 11.178}, "sites": [["Sr", "4a", 0, 0, 0.25], ["Sr", "8h", 0.1681, 0.6681, 0], ["Al", "4b", 0, 0.5, 0.25], ["O", "16l", 0.1428, 0.6428, 0.3518], ["H", "4c", 0, 0, 0]], "relaxed_in": "r²SCAN", "starting_structure": "a calculated one from the Open Quantum Materials Database"}, "ground_state": {"method": "r²SCAN", "program": "dft", "energy_above_hull_meV_per_atom": 0, "magnetic_order": "none"}, "notes_on_the_results": {"notes": ["HSE06's levels were calculated at every k-point. A rough fit to them, from r²SCAN's bands, served only to choose the first of those k-points.", "The bands have a gap of 6.05 eV, against a gap of 5.20 eV in r²SCAN with spin–orbit coupling.", "Within 0.3 eV of their bottom, the conduction bands have minima at the zone-boundary point k = (0.5, 0.5, 0) (2 valleys), at Γ (one valley, 0.01 eV higher), at the zone-boundary point k = (0.5, 0.5, 0) (2 valleys, 0.09 eV higher) and at a point near k = (0.17, 0.17, 0) (4 valleys, 0.23 eV higher). Here k is in the reciprocal axes of the conventional cell. Valleys with a barrier of under 15 meV between them count as one. Where two bands cross, the interpolation can make the crossing look like a valley.", "The sums count the calculated bands' states within 1.2 eV of the band edges, with BoltzTraP2's limit on the Fermi function's argument (fd._FD_XMAX) set to 60. For the second set, our script finds the mean squared velocity at each energy in bins of 0.005 meV, on up to eight randomly shifted k-meshes.", "BoltzTraP2 interpolated the bands from 201 k-points that symmetry leaves distinct, and misses further points near the edges by about 1 meV. As a check, the sums were repeated with those further points in the interpolation, with other random shifts. That changes the given tables of Seebeck coefficients and conductivities by 1% or less, with a coefficient's size taken as at least 86 μV/K and at most 500.", "The highest power factor is sought among the dopings of 10¹⁷ to 10²¹ per cm³ that give the coefficient the carriers' own sign, and leave the Fermi level within 0.5 eV of the gap. At 600 and 900 K it is still rising at one of those limits."]}, "run_times": {"this_property": ["r²SCAN+SOC single point with band energies, 6 runs (18 atoms, 32 k-points): from 10 s (bands at 5 k-points) to 44 s (bands at 107 k-points) on 16 vCPUs (AMD EPYC), summing to 2.3 min.", "Gaussian-process model of a hybrid's correction to the bands, 4 runs: 2 to 3 s each on 4 vCPUs (AMD EPYC), summing to 9 s.", "HSE06+SOC single point with band energies, 3 runs (18 atoms, 16 k-points, light settings): from 62 s (bands at 12 k-points) to 1.8 min (bands at 18 k-points) on 16 vCPUs (AMD EPYC), summing to 4.3 min.", "HSE06+SOC single point with band energies, 2 runs (18 atoms, 16 k-points, bands at 127 k-points, light settings): 29 to 32 min each on 16 vCPUs (Intel Xeon).", "BoltzTraP2, band interpolation and Boltzmann transport, 2 runs (18 atoms, 15 bands): 27 s (229 irreducible k-points) and 28 s (201 irreducible k-points) on 4 vCPUs (Intel Xeon).", "BoltzTraP2, band interpolation and search for valleys (18 atoms, 15 bands, 201 irreducible k-points): 3 s on 4 vCPUs (Intel Xeon).", "Together these used 18 vCPU-hours."]}}